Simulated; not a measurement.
{"formula": "C20H28Cd3N2O20", "space_group": "P-1", "property": "spin–orbit splittings at the band edges", "method": {"name": "r²SCAN with spin–orbit coupling", "program": "dft", "known_error": "In our tests on 11 semiconductors with no atom heavier than tellurium, r²SCAN's split-off energies were typically 5% under the measured ones (in Carrier and Wei, arXiv:cond-mat/0403409), while its gaps are usually too narrow, and its spin splittings have had only one test against measurement (Sakano et al., arXiv:1205.3005)."}, "notes": ["The bands, and so the gap, were made self-consistent with spin–orbit coupling, with no atom moved.", "The crystal has an inversion, which with time reversal keeps every level twofold, so no band's spins are split.", "Coordinates of k are in the reciprocal axes of the conventional cell.", "The remaining notes are on the crystal's structure and ground state.", "The gap in r²SCAN+rVV10 is typically 20 to 30% too narrow, by our tests."], "structure": {"cell": {"a": 7.594, "b": 8.838, "c": 11.295, "alpha": 67.97, "beta": 77.44, "gamma": 72.35}, "sites": [["N", "2i", 0.439, 0.4145, 0.7488], ["H", "2i", 0.0286, 0.7112, 0.4455], ["H", "2i", 0.0225, 0.6746, 0.7032], ["H", "2i", 0.0426, 0.9261, 0.2571], ["H", "2i", 0.0536, 0.1093, 0.1895], ["H", "2i", 0.0469, 0.134, 0.3698], ["H", "2i", 0.1406, 0.1245, 0.5542], ["H", "2i", 0.2065, 0.6055, 0.8771], ["H", "2i", 0.2687, 0.654, 0.2485], ["H", "2i", 0.3451, 0.9789, 0.4125], ["H", "2i", 0.3177, 0.2655, 0.2551], ["H", "2i", 0.2198, 0.8827, 0.532], ["H", "2i", 0.3477, 0.759, 0.3239], ["H", "2i", 0.392, 0.5408, 0.7033], ["H", "2i", 0.3855, 0.8652, 0.0761], ["Cd", "1a", 0, 0, 0], ["Cd", "2i", 0.2366, 0.3023, 0.683], ["C", "2i", 0.1031, 0.5755, 0.1206], ["C", "2i", 0.2442, 0.4462, 0.0711], ["C", "2i", 0.2809, 0.4857, 0.9381], ["C", "2i", 0.3314, 0.5082, 0.4381], ["C", "2i", 0.342, 0.2953, 0.1516], ["C", "2i", 0.3707, 0.6386, 0.3099], ["C", "2i", 0.4122, 0.3742, 0.8841], ["C", "2i", 0.4152, 0.9771, 0.8206], ["C", "2i", 0.4779, 0.1857, 0.0971], ["C", "2i", 0.4881, 0.776, 0.0361], ["O", "2i", 0.0214, 0.5292, 0.2344], ["O", "2i", 0.0508, 0.7838, 0.6817], ["O", "2i", 0.065, 0.1941, 0.6073], ["O", "2i", 0.0975, 0.9998, 0.177], ["O", "2i", 0.0762, 0.7236, 0.0445], ["O", "2i", 0.184, 0.5516, 0.5088], ["O", "2i", 0.2262, 0.9919, 0.4679], ["O", "2i", 0.2698, 0.0593, 0.8717], ["O", "2i", 0.4401, 0.3657, 0.4707], ["O", "2i", 0.4697, 0.0378, 0.7031]], "relaxed_in": "r²SCAN+rVV10", "starting_structure": "a measured one from the Crystallography Open Database"}, "values": {"r²SCAN_gap_without_the_coupling_eV": 3.26, "r²SCAN_gap_with_the_coupling_eV": 3.26, "valence_top_at": "zone-boundary point k = (0.5, 0.5, 0.5)", "conduction_bottom_at": "zone-boundary point k = (0.5, 0, 0)", "valence_spin_splitting_meV": 0, "valence_spin_splitting_coefficient_α_eV_Å": 0, "conduction_spin_splitting_meV": 0, "conduction_spin_splitting_coefficient_α_eV_Å": 0}, "ground_state": {"method": "r²SCAN+rVV10", "program": "dft", "energy_above_hull_meV_per_atom": 108, "magnetic_order": "none"}, "notes_on_the_results": {"notes": ["Without the coupling, neither edge is a threefold level that lies clear of the other bands, so no split-off energy is given."]}, "run_times": {"this_property": ["r²SCAN single point, 2 runs (73 atoms): 12 s (18 k-points) and 27 s (60 k-points) on 16 vCPUs (AMD EPYC).", "r²SCAN single point with band energies, 2 runs (73 atoms, 18 k-points): 33 s (bands at 74 k-points) and 42 s (bands at 96 k-points) on 16 vCPUs (AMD EPYC).", "r²SCAN+SOC single point with band energies (73 atoms, 18 k-points, with a search for the band edges over many further k-points): 42 s on 16 vCPUs (AMD EPYC).", "Together these used 42 vCPU-minutes."]}}